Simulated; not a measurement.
{"formula": "Sc4RuIr2Sn", "space_group": "R-3m", "property": "Mössbauer parameters", "of": {"nucleus": "119Sn"}, "method": {"name": "r²SCAN", "program": "dft", "known_error": "In our tests its isomer shifts missed 27 measured ones by 0.12 mm/s on average, and its splittings were typically a quarter off, and too large for tin(II)."}, "notes": ["The parameters are for atoms at rest. Velocities are for the γ ray of 23.87 keV. The splitting has the sign of eQVzz, for the excited level's tabulated quadrupole moment Q of −132 mb (Stone, IAEA, INDC(NDS)-0833, 2021).", "The isomer shift is against CaSnO₃ or SnO₂, from the density at the nucleus by a straight line that is fitted to the measured shifts of 27 sites. How well it ranks similar crystals hasn't been tested.", "Spin–orbit coupling is left out, which can move the gradients at and beside Ir and Sn. In our tests it moved some heavy elements' by next to nothing, and Bi's in Bi₂Se₃ by over half."], "values": {"sites": {"Sn": {"isomer_shift_mm_per_s": 1.88, "quadrupole_splitting_mm_per_s": 0.0, "Vzz_1e21_V_per_m2": -0.058, "asymmetry": 0, "Vzz_axis": "along c (towards a neighbouring Sc)"}}}, "structure": {"cell": {"a": 4.633, "c": 22.948}, "sites": [["Sc", "6c", 0, 0, 0.1172], ["Sc", "6c", 0, 0, 0.37], ["Ru", "3a", 0, 0, 0], ["Ir", "6c", 0, 0, 0.2506], ["Sn", "3b", 0, 0, 0.5]], "relaxed_in": "r²SCAN", "starting_structure": "a calculated one from the Alexandria database"}, "ground_state": {"method": "r²SCAN", "program": "dft", "energy_above_hull_meV_per_atom": 72, "magnetic_order": "none"}, "notes_on_the_results": {"notes": ["By Löwdin's projections, Sn's valence shell holds 1.41 s and 3.29 p electrons, of which the p orbital along the axis of Vzz holds 1.09 electrons, and the two across it 1.10 each on average. These counts move charge from anions to cations, so they compare only between sites with like neighbours, and to about 0.03 electron. In our tests an imbalance of under 0.2 electron followed the gradient poorly. In a few test crystals an s electron was worth about +3.6 mm/s of shift, and a p electron −0.4."]}, "run_times": {"this_property": ["r²SCAN single point with electric field gradients (8 atoms, 2,916 k-points): 7 s on 16 vCPUs (AMD EPYC).", "r²SCAN single point with electric field gradients (8 atoms, 1,372 k-points): 17 s on 4 vCPUs (AMD EPYC).", "r²SCAN single point (8 atoms, 784 k-points): 15 s on 4 vCPUs (AMD EPYC).", "Together these used 4.0 vCPU-minutes."]}}